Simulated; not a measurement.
{"capacitor": "A film of wurtzite AlN (0001), 8 cation planes thick, at the polar bulk's lattice, between V(110) electrodes", "model": "It's a periodic stack at 0 K, which starts as one domain with abrupt, coherent interfaces, though the search may move their outermost anions. One slab of the electrode joins the film's top to the next image's bottom, which shorts the capacitor. The cell's area is 66.6 Å², each plane has 8 of the film's cations, and the electrodes are strained onto it. Unless a change is named, the film starts stoichiometric, in whole bilayers. Polarisation is counted from the flat, layered form's, so it points to the metal-polar face.", "method": "Plane-wave PAW DFT in VASP 6.6.1 at 520 eV, with 3 irreducible k-points, Gaussian smearing of 0.15 eV and no spin. For each face the learned potential PET-MAD proposed structures, from a basin-hopping search of the registry and the outermost atoms' places, at one orientation of the electrode. Where it found several low ones, they were ranked by three DFT steps each, in a film of 6 cation planes whose middle was held as in the bulk. The whole stack's atoms and its third cell vector were then relaxed in r²SCAN+rVV10, with PET-MAD proposing the steps. Every other method is a single point on that structure. A barrier is the distance from the Fermi level to the film's band edge, extrapolated to its outermost cations along the straight line of the electrostatic potential at its middle's atoms, whose slope is the field. In a polar (001) fluorite that line is fitted with a tail from each face, which falls to 31% a plane, so its field is the one that the middle would have without the faces' distortions. r²SCAN+rVV10's edges are those of a crystal that repeats the film's middle, on a Γ-centred mesh and without spin–orbit coupling. Each other method's edges are those, moved by its difference from r²SCAN+rVV10 in the bulk. r²SCAN+rVV10, PBEsol, LDA and RPBE, whose gaps are too small, are each self-consistent in the whole stack. The values with HSE06's edges keep r²SCAN+rVV10's potential and Fermi level in the stack. The polarisation is the Berry phase of the crystal that repeats the middle, and the displacement field adds the electrons' response to the film's field, by PBEsol's optical permittivity. A layer's offset is null where it lacks a fifth or more of the bulk's anions. A contact is a pair within 1.2 times the sum of its covalent radii, and isn't a bond where anions lie between two metals.", "known_errors": "These ideal interfaces miss our marks against measured ones, which are rough, oxidised and full of defects. Our 52 barriers with HSE06's edges are a mean of 0.6 eV (28%) off, counting three that we couldn't calculate as wholly wrong, and their changes between electrodes 0.47 eV (94%), with 71% of signs right. In GaN the Fermi level always came out too near the valence band, by up to 1.2 eV. In our own tests, HSE06 in the whole stack differed from its edges alone by a mean of 0.15 eV, and by up to 0.7 (25%). An electrode twice as thick moved two stacks' barriers by up to 0.07 eV (3%), and Quantum ESPRESSO matched VASP's PBEsol barriers to a mean of 0.01 eV (under 1%). The barriers' changes on switching also miss our mark. Eight are a mean of 0.7 eV (130%) from measured ones, which is worse than guessing no change. SrRuO₃'s screening length on BaTiO₃ is 2.1 and 3.4 times two measured ones. An electrode twice as thick moved two stacks' changes by 0.05 eV (14 and 10%). Faces of nearly the same energy can have very different barriers, and the search can miss a lower one. Between HfO₂, Hf₀.₅Zr₀.₅O₂ and ZrO₂ on one electrode, beyond the usual shift between those films, 30% of the barriers differed by over 0.25 eV (14% of their mean), and the worst by 2.5 eV, which can reverse the change on switching. So such a difference may come from the face that was found, and not from the film or electrode.", "numerical_checks": "The relaxation took 10 DFT points, and left a largest force of 0.023 eV/Å. A single point with spin ended with moments of up to 0.91 µB, on V, and an energy 0.103 eV a cell lower. A finer k-mesh moves PBEsol's barriers by up to 0.007 eV (0.2% of its gap), and the voltage across the film from 0.970 to 0.963 V (by 1%). Spin moves r²SCAN+rVV10's barriers by up to 0.010 eV (0.2% of its gap), and the voltage across the film from 1.136 to 1.121 V (by 1%).", "the_film's_bulk": {"lattice": "stress-free", "atoms_in_its_cell": 4, "that_cell's_r²SCAN+rVV10_edges_A": [3.101, 3.101, 4.968], "angles_deg": [90.0, 90.0, 120.0], "gaps_eV": {"r²SCAN+rVV10": 4.93, "PBEsol": 4.22, "LDA": 4.32, "RPBE": 4.34, "TASK": 6.01, "HSE06": 5.67}, "the_polar_phase's_r²SCAN+rVV10_polarisation_across_the_film_uC_per_cm2": 135.2, "its_PBEsol_optical_permittivity": 4.7}, "the_electrodes": {"crystal": "bcc V", "face": "V(110)", "r²SCAN+rVV10_bulk_a_b_c_A": [2.979, 2.979, 2.979], "principal_strains_to_fit_the_film_percent": [1.4, -4.9], "atomic_planes": 5, "atoms_in_its_first_plane": {"V": 11}}, "on_switching": {"about": "The downward state is the upward one inverted. Each polarity has its own lowest interfaces, so these include any change in their bonding or registry, which a real electrode may not follow. The effective screening length is ε₀ times the barrier's change over the displacement field's, and is negative where that bonding outweighs the imperfect screening.", "either_electrode": {"electron_barrier_with_the_polarisation_pointing_away_less_towards_it_eV": {"r²SCAN+rVV10": -1.14, "PBEsol": -0.97, "LDA": -0.94, "RPBE": -1.02, "the_methods_agree_in_sign": "yes", "PBEsol_on_a_finer_k-mesh": -0.96, "r²SCAN+rVV10_with_spin": -1.12}, "r²SCAN+rVV10_effective_screening_length_A": -0.036}}, "polarised_upwards": {"outcome": "It stays polar, with 102% of the bulk's polarisation across its middle.", "between_the_outermost_cation_planes_A": 17.49, "barriers_at_the_bottom_and_top_eV": {"HSE06's edges on r²SCAN+rVV10's line-up": {"for_electrons": [1.86, 3.0], "for_holes": [3.84, 2.7]}, "r²SCAN+rVV10": {"for_electrons": [1.77, 2.9], "for_holes": [3.19, 2.05]}, "PBEsol": {"for_electrons": [1.44, 2.41], "for_holes": [2.81, 1.84]}, "LDA": {"for_electrons": [1.55, 2.49], "for_holes": [2.8, 1.86]}, "RPBE": {"for_electrons": [1.49, 2.5], "for_holes": [2.88, 1.86]}, "PBEsol_on_a_finer_k-mesh": {"for_electrons": [1.44, 2.4], "for_holes": [2.81, 1.85]}, "r²SCAN+rVV10_with_spin": {"for_electrons": [1.78, 2.9], "for_holes": [3.18, 2.06]}}, "upward_field_in_the_film_MV_per_cm": {"r²SCAN+rVV10": 6.5, "PBEsol": 5.5, "LDA": 5.4, "RPBE": 5.8}, "r²SCAN+rVV10_in_the_middle": {"upward_polarisation_of_its_structure_at_no_field_uC_per_cm2": 138.3, "upward_displacement_field_uC_per_cm2": 141.0, "strain_across_the_film_percent": 0.3}, "r²SCAN+rVV10_cation_planes_from_the_bottom": {"height_A": [0.0, 2.49, 4.98, 7.48, 9.97, 12.46, 14.95, 17.49], "cations'_offset_above_their_layer's_anions_A": [0.62, 0.6, 0.61, 0.61, 0.61, 0.61, 0.61, 0.64], "that_offset_in_the_bulk_A": [0.59, 0.59, 0.59, 0.59, 0.59, 0.59, 0.59, 0.59], "states_at_the_Fermi_level_per_eV_and_cation": [0.014, 0.00092, 9.8e-05, 1.5e-05, 3.8e-05, 0.00038, 0.0033, 0.017], "cations'_mean_Bader_charge_e": [2.39, 2.4, 2.4, 2.4, 2.4, 2.4, 2.4, 1.89]}, "r²SCAN+rVV10_interfaces": {"bottom": {"outermost_cations_to_the_electrode's_first_plane_A": 2.5, "that_plane's_buckling_A": 0.27, "outermost_non-metals'_heights_beyond_those_cations_A": {"N": [0.48, 0.54, 0.61, 0.61, 0.64, 0.65, 0.71, 0.74]}, "contacts_from_the_film_to_the_electrode": [{"pair": "N–V", "per_nm2": 24.0, "shortest_and_mean_A": [1.97, 2.26]}, {"pair": "Al–V", "per_nm2": 31.5, "shortest_and_mean_A": [2.63, 2.94]}], "Bader_charge_of_the_electrode's_nearer_half_e_per_nm2": 5.69, "outermost_non-metals'_mean_Bader_charges_e": {"N": -2.26}, "search": "PET-MAD relaxed 192 structures, and DFT tried 4. In J/m² over the chosen one they had 0.00, 0.02, 0.21, 0.15 in r²SCAN+rVV10, roughly, and 0.00, 0.03, 0.12, 0.14 on PET-MAD."}, "top": {"outermost_cations_to_the_electrode's_first_plane_A": 2.56, "that_plane's_buckling_A": 0.34, "outermost_non-metals'_heights_beyond_those_cations_A": {"N": [-0.67, -0.66, -0.65, -0.64, -0.64, -0.63, -0.63, -0.63]}, "contacts_from_the_film_to_the_electrode": [{"pair": "Al–V", "per_nm2": 31.5, "shortest_and_mean_A": [2.77, 2.99]}], "Bader_charge_of_the_electrode's_nearer_half_e_per_nm2": -0.82, "outermost_non-metals'_mean_Bader_charges_e": {"N": -2.41}, "search": "PET-MAD relaxed 192 structures, and DFT tried 4. In J/m² over the chosen one they had 0.00, 0.20, 0.24, 0.28 in r²SCAN+rVV10, roughly, and 0.00, 0.09, 0.09, 0.14 on PET-MAD."}}, "r²SCAN+rVV10_structure": {"formula": "Al64N64V55", "cell_A": [[6.201, 0.0, 0.0], [0.0, 10.741, 0.0], [0.763, 3.503, 31.178]], "only_these_atoms_are_printed": "those from 0.7 Å inside the outermost cations' planes to 3.7 Å outside", "atoms_x_y_z_A": "V 0.52 4.30 -2.60; V 4.41 5.55 -2.58; V 3.25 0.71 -2.58; V 1.10 1.53 -2.55; V 2.00 6.31 -2.53; V 3.56 8.30 -2.52; V 5.14 2.39 -2.50; V 5.37 10.25 -2.45; V 2.86 3.64 -2.43; V 1.41 9.44 -2.43; V 5.95 7.49 -2.33; N 4.67 0.96 -0.74; N 0.05 9.06 -0.71; N 4.69 6.40 -0.65; N 6.14 3.63 -0.64; N 1.64 0.97 -0.61; N 3.10 9.04 -0.61; N 1.52 6.36 -0.54; N 3.11 3.65 -0.48; Al 3.11 5.47 -0.05; Al 0.07 0.11 -0.03; Al 1.54 2.77 -0.02; Al 6.19 5.43 -0.01; Al 4.68 8.17 0.00; Al 1.58 8.13 0.01; Al 3.14 0.06 0.03; Al 4.63 2.75 0.06; N 4.68 8.14 16.82; N 3.10 5.45 16.83; N 1.57 8.12 16.83; N 3.14 0.06 16.84; N 0.01 5.46 16.84; N 0.04 0.08 16.86; N 1.56 2.76 16.86; N 4.67 2.77 16.86; Al 4.66 6.36 17.47; Al 3.13 8.99 17.47; Al 3.10 3.66 17.48; Al 0.04 9.03 17.48; Al 1.60 0.95 17.49; Al 1.56 6.35 17.49; Al 0.01 3.69 17.50; Al 4.68 0.96 17.52; V 1.25 8.05 19.92; V 0.40 0.06 19.95; V 4.97 8.74 19.98; V 5.89 5.99 19.99; V 2.81 10.10 20.00; V 2.30 2.11 20.04; V 3.48 6.79 20.05; V 1.90 4.87 20.06; V 4.17 4.05 20.09; V 0.11 2.95 20.19; V 4.47 1.21 20.26"}}, "run_times": ["r²SCAN+rVV10 relaxation of the film's bulk crystal in VASP (4 atoms): 126 s on 32 vCPUs (AMD EPYC).", "r²SCAN+rVV10, PBEsol, LDA, RPBE, TASK band edges of the film's bulk crystal in VASP (4 atoms): 22 s on 32 vCPUs (AMD EPYC).", "HSE06 band edges of the film's bulk crystal in VASP (4 atoms): 49 s on 32 vCPUs (AMD EPYC).", "r²SCAN+rVV10 Berry phases and PBEsol optical permittivity of the film's bulk crystal in VASP (4 atoms): 206 s on 32 vCPUs (Intel Xeon).", "r²SCAN+rVV10 relaxation of an electrode's bulk crystal in VASP (2 atoms): 310 s on 16 vCPUs (AMD EPYC).", "search for an interface's structure with the learned potential PET-MAD, 2 runs (119 atoms): 476 to 605 s each on 32 vCPUs (AMD EPYC, Intel Xeon).", "first relaxation of a capacitor with the learned potential PET-MAD, 8 runs (151 to 183 atoms): 15 to 23 s each on 8 vCPUs (AMD EPYC, Intel Xeon).", "r²SCAN+rVV10 relaxation of a capacitor in VASP, with steps from PET-MAD, 9 runs (151 to 183 atoms): 1,675 to 6,207 s each on 32 vCPUs (AMD EPYC, Intel Xeon).", "r²SCAN+rVV10 single point of a capacitor in VASP, with Bader charges by critic2 (183 atoms): 2,228 s on 32 vCPUs (AMD EPYC).", "PBEsol, LDA, RPBE single points of a capacitor in VASP (183 atoms): 1,470 s on 32 vCPUs (AMD EPYC).", "PBEsol single point of a capacitor in VASP (183 atoms): 1,778 s on 32 vCPUs (AMD EPYC).", "r²SCAN+rVV10 single point of a capacitor with spin in VASP (183 atoms): 5,372 s on 32 vCPUs (AMD EPYC).", "single points of a capacitor in VASP, with no result: 2,050 s on 32 vCPUs (AMD EPYC).", "r²SCAN+rVV10 band edges and Berry phase of a crystal that repeats the film's middle in VASP (4 atoms): 48 s on 32 vCPUs (Intel Xeon)."]}